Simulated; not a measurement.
{"step": "CH3CHCH3* → CH3CCH3* + H*", "face": "NiSi₂(111)", "about": "Part of a network of reactions for the thermal atomic layer deposition of NiSi2 on itself. The slab was cut from the crystal at rev-vdW-DF2's lattice (a = 5.437 Å), and is 10.9 Å thick, with its lowest 50% of atoms held and Si outermost. In rev-vdW-DF2 it had the lowest surface energy of 18 endings of 9 low-index faces that aren't polar, each in its smallest cell, at chemical potentials midway between those of the film's equilibria with its two neighbouring solids. In rev-vdW-DF2's tests of this slab with Cl, CO and an adatom, a finer k-mesh than the energies' moved an energy of adsorption by up to 0.02 eV (2.5%), a wider cell (where the site was the same) by 0.009 eV (1.1%), and more held layers by 0.01 eV (1.2%), where the percentages are of those energies' mean size.", "method": "Plane-wave PAW DFT in our DFT code. rev-vdW-DF2 made the structures and vibrations, from starts that learned potentials proposed, and r²SCAN+rVV10, optB88-vdW and RPBE are single points on those structures. optB88-vdW is close kin to rev-vdW-DF2, so their agreement shows little, and RPBE has no dispersion, so it binds large fragments too weakly. A star marks what is adsorbed. Each fragment is alone in its cell on a clean face, where a film that grows is crowded and rough. Energies are electronic, with no zero-point energy unless they say so. The slab is Ni36Si72, with its lowest 54 atoms held, in a cell of 1.15 nm² by 27.5 Å, with a dipole correction. Its k-mesh is 2×2 shifted for structures and 3×3 shifted for energies, which are extrapolated from a Gaussian smearing of 0.2 eV. Each energy had a search for lower electronic states. rev-vdW-DF2's also tested for a magnet, and the other methods have spin only where it found one. Wavenumbers are with the slab held still, so by the reduced mass the stretch of a bond to one of its atoms is too low, by up to about half where that atom is much the lighter. Reactants and products are each at their lowest found, and apart, from runs that aren't among those timed here. Atoms count as bonded within 1.22 times the sum of their covalent radii plus 0.1 Å, and hollows of different stacking aren't told apart.", "search": "The learned potential PET-MAD began 18 scans and 40 guesses with the bonds half made, and refined the lowest, which it also tried at 24 other places. Another learned potential climbed from 32 copies of the lowest tops. DFT tried 2 of the lowest paths, and a lower one may exist. Moves between sites and conformers are taken to be faster than the step. One calculator jumped between all these structures, which is the likely cause of any warning on its trajectory's energy.", "known_errors": ["Against 15 barriers of small molecules on Ru, Rh, Ir and NiAl, derived from measurements (three are those of functionals that match molecular beams, one of them RPBE), the mean absolute error was 0.41 eV (46% of the mean size) in rev-vdW-DF2, 0.50 (55%) in r²SCAN+rVV10, 0.35 (39%) in optB88-vdW and 0.16 (18%) in RPBE. On average rev-vdW-DF2 put the 7 from the gas 0.56 eV (77%) too low, the 5 splittings on the surface 0.29 eV (31%) too low and the 3 recombinations 0.28 eV (22%) too high. In rev-vdW-DF2, 29 differences between them of over 0.2 eV (0.87 on average) were 58% off, and 86% had the right sign. So rev-vdW-DF2 missed our pass mark (0.2 eV and 25%, with differences under 50% off and 85% right in sign). RPBE met it. Trends between faces are barely tested. No measured case had a halogen, a precursor or a large ligand, or was on Mo or a silicide.", "A random 162 steps were searched again on PET-MAD alone, about three times as hard and from another seed. In rev-vdW-DF2 its top was over 0.1 eV lower (about 14% of a typical barrier) in 24, and that much higher in 11. Only 10 of the lower ones were converged saddles that lead to the products, and those were at most 0.5 eV lower.", "As a test of the program alone, VASP made r²SCAN+rVV10 single points on the same structures for 1099 steps of smaller fragments without spin. Its barriers differed from our DFT code's by a mean 0.004 eV (0.6% of their mean size), and by at most 0.03."], "outcome": "The top is a saddle that was converged on DFT's forces, with a negative curvature along its mode. DFT relaxations from its two sides gave the structures before and after it. Those could stop at 0.05 eV/Å, so either may be a shelf and no true minimum.", "top_above_the_reactants_eV": {"rev-vdW-DF2": 1.78, "r²SCAN+rVV10": 1.88, "optB88-vdW": 1.84, "RPBE": 1.97, "range": "0.19 eV, 10% of their mean size (0.10 eV without RPBE)"}, "reaction_energy_eV": {"rev-vdW-DF2": 1.1, "r²SCAN+rVV10": 1.12, "optB88-vdW": 1.1, "RPBE": 1.24, "range": "0.14 eV, 12% of their mean size (0.02 eV without RPBE)", "signs": "agree"}, "rates": {"about": "By transition-state theory, at kT/h over the highest in free energy of the top and the two sides, with no tunnelling, diffusion or count of equivalent paths. Where two fragments meet, a constant is per site, and is to be multiplied by both coverages. The adsorbate's atoms vibrate harmonically on a rigid slab, with imaginary modes and those under 50 cm⁻¹ raised to that, which understates the entropy of what is loosely bound.", "°C": [200, 300, 400], "forward": {"rev-vdW-DF2_zero_point_change_to_the_top_eV": -0.19, "rev-vdW-DF2_prefactor_over_the_top_at_300_°C_per_s": "3.6e+12", "log10_rate_constant_per_s": {"rev-vdW-DF2": [-4.5, -1.4, 0.7], "r²SCAN+rVV10": [-5.5, -2.3, 0.0], "optB88-vdW": [-5.1, -2.0, 0.2], "RPBE": [-6.5, -3.1, -0.7], "range": [2.0, 1.7, 1.4], "range_without_RPBE": [1.0, 0.9, 0.7]}}, "backward": {"rev-vdW-DF2_zero_point_change_to_the_top_eV": -0.06, "rev-vdW-DF2_prefactor_over_the_top_at_300_°C_per_s": "1.2e+13", "log10_rate_constant_per_s": {"rev-vdW-DF2": [6.4, 7.6, 8.5], "r²SCAN+rVV10": [5.6, 6.9, 7.9], "optB88-vdW": [5.8, 7.1, 8.0], "RPBE": [6.0, 7.2, 8.1], "range": [0.8, 0.7, 0.6], "range_without_RPBE": [0.8, 0.7, 0.6]}}}, "in_rev-vdW-DF2": {"apart": {"CH3CHCH3*": "C to 1 Si", "CH3CCH3*": "C to 1 Ni and 1 Si", "H*": "H to 1 Si"}, "along_the_path": {"before": {"eV_against_the_top_on_the_structures_mesh": -1.77, "parting_C5–H6_Å": 1.11, "bonded": "C to 1 Si"}, "top": {"eV_against_the_top_on_the_structures_mesh": 0.0, "parting_C5–H6_Å": 1.84, "bonded": "C to 1 Si; H to 1 Ni and 1 Si"}, "after": {"eV_against_the_top_on_the_structures_mesh": -0.7, "parting_C5–H6_Å": 3.28, "bonded": "C to 1 Si; H to 1 Si"}}, "at_the_top": {"bonds_to_the_slab_Å": {"C5–Si(s)": [1.85], "H6–Ni(s)": [1.63], "H6–Si(s)": [1.8]}, "own_bonds_Å": {"C1–C5": 1.51, "C5–C7": 1.5}, "bader_charge_e": -0.89, "bader_charges_e": {"C1": 0.02, "C5": -0.76, "C7": 0.02}, "work_function_eV": {"clean": 4.74, "with_it": 4.31}, "d_band_centre_of_the_bonded_atoms_when_clean_eV": -2.67, "largest_move_of_a_slab_atom_Å": 0.16, "wavenumbers_cm-1": "718i 114 116 156 170 202 259 272 377 523 684 890 910 954 996 1135 1155 1337 1353 1392 1405 1409 1416 1429 2897 2908 2947 2962 2989 2993", "structure_Å": "C1 0.00 0.00 2.44; H2 0.75 0.46 3.10; H3 -0.47 0.80 1.85; H4 -0.78 -0.44 3.09; C5 0.60 -1.10 1.59; H6 1.71 0.20 0.90; C7 1.44 -2.06 2.39; H8 0.82 -2.48 3.20; H9 1.83 -2.90 1.81; H10 2.29 -1.55 2.87; Si(s) -0.26 -1.66 0.05; Ni(s) 1.74 -0.52 -0.56; Si(s) 1.76 1.81 0.08"}}, "run_times": ["a search for a fragment's poses with the learned potential PET-MAD (118 atoms): 791 s on 16 vCPUs (AMD EPYC).", "a search for a step's saddles with the learned potential PET-MAD (118 atoms): 1,897 s on 16 vCPUs (Intel Xeon).", "rev-vdW-DF2 search for a saddle and its ends in our DFT code, with the learned potential PET-MAD choosing the steps (118 atoms): 3,117 s on 16 vCPUs (Intel Xeon).", "rev-vdW-DF2 relaxation of a slab in our DFT code (108 atoms): 33 s on 16 vCPUs (AMD EPYC).", "rev-vdW-DF2 single point on a slab in our DFT code, with a search for lower electronic states, 3 runs (108 to 118 atoms): 26 to 557 s each on 16 vCPUs (AMD EPYC, Intel Xeon).", "r²SCAN+rVV10 single point on a slab in our DFT code, with a search for lower electronic states, 2 runs (108 to 118 atoms): 128 to 159 s each on 16 vCPUs (AMD EPYC).", "optB88-vdW single point on a slab in our DFT code, with a search for lower electronic states, 2 runs (108 to 118 atoms): 47 to 89 s each on 16 vCPUs (AMD EPYC, Intel Xeon).", "RPBE single point on a slab in our DFT code, with a search for lower electronic states, 2 runs (108 to 118 atoms): 42 to 45 s each on 16 vCPUs (AMD EPYC).", "searches for saddles and their ends with a learned potential, and not DFT (118 atoms): 14 s on one shared H100.", "rev-vdW-DF2 force constants of an adsorbate by finite differences in our DFT code, 2 runs (118 atoms): 1,409 to 1,636 s each on 16 vCPUs (Intel Xeon)."]}